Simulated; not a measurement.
{"formula": "OsSi", "space_group": "P2_13", "property": "an error bar on a formation energy", "method": {"name": "BEEF-vdW's ensemble, starting from the crystal as relaxed in r²SCAN", "program": "VASP 6.6.1", "settings": {"compare": "elements"}, "run_in": "BEEF-vdW", "as_run": ["Energies in BEEF-vdW, by VASP. Each spread is one standard deviation over its ensemble of functionals, with the structures and densities held.", "The crystal was relaxed again in BEEF-vdW, without spin, as its ground state had no moments, and its volume grew by 1.8%."], "by_quantity": ["formation energy: BEEF-vdW, with its ensemble's spread"], "in_general": "The crystal, its elements and competing phases are relaxed in BEEF-vdW, a trained functional with an ensemble of variants (Wellendorff et al., 2012). Of our 124 nonmagnetic compounds, 65% had a measured enthalpy within one spread. BEEF-vdW's formation enthalpies were 0.18 eV per atom too shallow for insulators, 0.12 for carbides, nitrides and borides, and about right for intermetallics. The spread misses errors that all variants share, as in NiO. VASP gives the energies, their parts, forces and stresses, and ASE makes the ensemble's members from the parts. Our own scripts step the structures to their minima, take differences between phases, and work out the members' spread and shares."}, "notes": ["Energies in BEEF-vdW, by VASP. Each spread is one standard deviation over its ensemble of functionals, with the structures and densities held.", "It wasn't set against any competing phase."], "values": {"formation_energy_in_BEEF-vdW_in_eV_per_atom": -0.343, "spread_of_the_formation_energy_over_BEEF-vdW's_ensemble_in_eV_per_atom": 0.161}, "structure": {"cell": {"a": 4.758}, "sites": [["Os", "4a", 0.1264, 0.1264, 0.1264], ["Si", "4a", 0.4145, 0.4145, 0.4145]], "relaxed_in": "r²SCAN", "starting_structure": "a measured one from the Crystallography Open Database"}, "notes_on_the_results": {"notes": ["The crystal was relaxed again in BEEF-vdW, without spin, as its ground state had no moments, and its volume grew by 1.8%.", "Formation energy: −0.343 eV per atom, with a spread of 0.161, from hcp Os (space group P6_3/mmc) and Si (space group Fd-3m)."], "on_the_method": {"uncertainty_of_the_calculation": {"formation energy": "0.16 eV per atom"}}}, "run_times": {"this_calculation": ["VASP, BEEF-vdW single point, 3 runs (8 atoms): from 14 s (54 k-points, light settings) to 44 s (256 k-points) on 16 vCPUs (AMD EPYC), summing to 81 s.", "The learned potential PET-OMat, finite-difference Hessian to precondition DFT's relaxation (8 atoms): 12 s on 4 vCPUs (AMD EPYC).", "VASP, BEEF-vdW relaxation (8 atoms, 5×5×5 k-mesh, 4 steps): 58 s on 16 vCPUs (Intel Xeon).", "VASP, BEEF-vdW single point with its error ensemble, 3 runs: from 25 s (2 atoms, 8×8×8 k-mesh) to 37 s (8 atoms, 250 k-points) on 16 vCPUs, summing to 92 s.", "Together these used 62 vCPU-minutes."]}}